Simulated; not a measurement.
{"formula": "RbVO2(SO4)·3H2O", "space_group": "P2_1", "property": "Seebeck coefficient against doping and temperature", "of": {"carriers": "holes"}, "method": {"name": "Boltzmann equation at a constant relaxation time, on r²SCAN's bands with spin–orbit coupling", "program": "The DFT code and BoltzTraP2 26.3.1", "known_error": "In our only tests with gaps over 1 eV in r²SCAN, on three oxides and TiCoSb, whose gaps reach 2.2 eV, it fell short of all 14 measured coefficients, typically by a third. Our checks add no k-points between the lines that a note describes, so a value can occasionally be off by several times what they show, above all where many bands cross near an edge, as in a supercell."}, "notes": ["Each mass is that of one parabolic band with as many holes and the same conductivity or Seebeck coefficient.", "The values without an axis are for grains of all orientations side by side. In so low a symmetry the axes are the conductivity's principal ones, which are found anew at each doping and temperature.", "While one sign of carrier conducts, the coefficient depends on how the relaxation time changes with energy, and not on its length. The second set of values has scattering in proportion to the density of states, which in doped crystals missed measurements by more, nearly always falling short, and sometimes had the wrong sign.", "Doping only moves the Fermi level in the static crystal's bands, which is crude at 10²¹ per cm³. Phonon drag and polarons are left out, and whether the crystal can be so doped or so heated isn't calculated.", "The remaining notes are on the crystal's structure and ground state.", "In a chromate or an alkali metal's vanadate, the gap in r²SCAN can be too wide, as four were by 15 to 23% in our tests."], "caution": "Some of these results are doubtful; see the notes after them.", "values": {"net_doping_per_cm3": [1e+18, 1e+19, 1e+20, 1e+21], "seebeck_coefficient_microvolt_per_K": {"300 K": [799, 601, 402, 203], "600 K": [856, 657, 459, 260], "900 K": [883, 685, 486, 288]}, "seebeck_coefficient_with_scattering_by_density_of_states_microvolt_per_K": {"300 K": [790, 591, 394, 202], "600 K": [865, 666, 468, 271], "900 K": [898, 700, 501, 303]}, "seebeck_coefficient_by_axis_microvolt_per_K": {"best conducting": {"300 K": [799, 600, 402, null], "600 K": [851, 652, 454, 255], "900 K": [874, 676, 477, 278]}, "second": {"300 K": [798, 600, 401, 202], "600 K": [847, 648, 450, 251], "900 K": [882, 683, 485, 287]}, "third": {"300 K": [804, 605, 407, 213], "600 K": [893, 694, 496, 299], "900 K": [910, 711, 513, 313]}}, "conductivity_over_relaxation_time_1e18_per_ohm_m_s": {"300 K": [0.00067, 0.0066, 0.066, 0.59], "600 K": [0.0004, 0.004, 0.04, 0.38], "900 K": [0.00031, 0.0031, 0.031, 0.3]}, "conductivity_over_relaxation_time_by_axis_1e18_per_ohm_m_s": {"best conducting": {"300 K": [0.00091, 0.0091, 0.09, null], "600 K": [0.00054, 0.0054, 0.053, 0.5], "900 K": [0.0004, 0.004, 0.04, 0.39]}, "second": {"300 K": [0.00084, 0.0084, 0.083, 0.75], "600 K": [0.00048, 0.0048, 0.048, 0.45], "900 K": [0.00036, 0.0036, 0.036, 0.35]}, "third": {"300 K": [0.00025, 0.0025, 0.024, 0.22], "600 K": [0.00018, 0.0018, 0.018, 0.18], "900 K": [0.00016, 0.0016, 0.016, 0.16]}}, "fermi_level_below_the_valence_band_top_eV": {"300 K": [-0.2, -0.14, -0.08, -0.02], "600 K": [-0.44, -0.32, -0.2, -0.08], "900 K": [-0.69, -0.52, -0.34, -0.15]}, "conductivity_mass_in_electron_masses": {"300 K": [42, 42, 43, 47], "600 K": [70, 70, 71, 74], "900 K": [91, 91, 91, 94]}, "seebeck_mass_in_electron_masses": {"300 K": [11, 11, 11, 9.8], "600 K": [8.3, 8.2, 8.2, 8.0], "900 K": [6.8, 6.8, 6.8, 6.6]}, "highest_power_factor_over_relaxation_time_1e10_W_per_m_K2_s": {"300 K": 2.4, "600 K": 2.6, "900 K": 2.5}, "doping_at_that_power_factor_per_cm3": {"300 K": 1e+21, "600 K": 1e+21, "900 K": 1e+21}, "seebeck_coefficient_at_that_power_factor_microvolt_per_K": {"300 K": 203, "600 K": 260, "900 K": 288}, "gap_of_these_bands_eV": 3.3}, "structure": {"cell": {"a": 6.217, "b": 9.854, "c": 6.709, "beta": 108.01}, "sites": [["Rb", "2a", 0.1933, -0.0026, 0.1858], ["V", "2a", 0.1196, 0.3441, 0.3781], ["H", "2a", 0.0259, 0.11, 0.6513], ["H", "2a", 0.191, 0.612, 0.2665], ["H", "2a", 0.2755, 0.5536, 0.6914], ["H", "2a", 0.3176, 0.4204, 0.8173], ["H", "2a", 0.3909, 0.688, 0.0752], ["H", "2a", 0.4663, 0.1974, 0.6925], ["S", "2a", 0.4182, 0.8482, 0.7333], ["O", "2a", 0.0427, 0.2898, 0.1408], ["O", "2a", 0.066, 0.5547, 0.2842], ["O", "2a", 0.1785, 0.2055, 0.5218], ["O", "2a", 0.1829, 0.8759, 0.589], ["O", "2a", 0.2202, 0.4607, 0.6883], ["O", "2a", 0.38, 0.7091, 0.2129], ["O", "2a", 0.4374, 0.3908, 0.3995], ["O", "2a", 0.4447, 0.7032, 0.7822], ["O", "2a", 0.4672, 0.9322, 0.9198]], "relaxed_in": "r²SCAN", "starting_structure": "a calculated one from the Materials Project"}, "ground_state": {"method": "r²SCAN", "program": "dft", "energy_above_hull_meV_per_atom": 4, "magnetic_order": "none"}, "notes_on_the_results": {"notes": ["The holes are so heavy that they may hop rather than move in bands, which the calculation assumes.", "The bands have a gap of 3.30 eV, against a gap of 3.30 eV without spin–orbit coupling.", "Within 0.3 eV of their top, the valence bands have maxima at the zone-boundary point k = (0, 0, 0.5) (one valley), at the zone-boundary point k = (0, 0, 0.5) (one valley, 0.03 eV lower), at the zone-boundary point k = (0.5, 0.5, −0.5) (one valley, shared by 3 bands of one spin, 0.11 eV lower), at the zone-boundary point k = (0, 0, 0.5) (one valley, 0.19 eV lower) and further off at other points. Here k is in the reciprocal axes of the conventional cell. Valleys with a barrier of under 15 meV between them count as one. Where the coupling parts the spins, a valley that is named for a point may lie beside it. Where two bands cross, the interpolation can make the crossing look like a valley.", "The sums count the calculated bands' states within 1.2 eV of the band edges, with BoltzTraP2's limit on the Fermi function's argument (fd._FD_XMAX) set to 60. For the second set, our script finds the mean squared velocity at each energy in bins of 0.005 meV, on up to eight randomly shifted k-meshes.", "BoltzTraP2 interpolated the bands from 504 k-points that symmetry leaves distinct, and misses further points near the edges by about 1 meV. The crystal's lattice planes lie up to 9.9 Å apart, so each k-point near a band edge was put on a line of 16 across the zone, at right angles to those planes. As a check, the sums were repeated with lines of half as many, and with a Fourier series that is smoother from one line to the next, each time with other random shifts. That changes the given tables of Seebeck coefficients and conductivities by 5% or less, with a coefficient's size taken as at least 86 μV/K and at most 500. Any that it changes by over 5%, or doesn't give, is null, as is an axis's coefficient wherever its conductivity is. So is any mass or power factor that rests on one, or itself changes by over 10%, or whose best doping isn't settled.", "The highest power factor is sought among the dopings of 10¹⁷ to 10²¹ per cm³ that give the coefficient the carriers' own sign, and leave the Fermi level within 0.5 eV of the gap. At 300, 600 and 900 K it is still rising at one of those limits."]}, "run_times": {"this_property": ["r²SCAN+SOC single point with band energies, 2 runs (36 atoms, 24 k-points): 59 s (bands at 39 k-points) and 83 s (bands at 114 k-points) on 16 vCPUs (AMD EPYC).", "r²SCAN+SOC single point with band energies, 2 runs (36 atoms, 24 k-points): 3.8 min (bands at 199 k-points) and 5.7 min (bands at 198 k-points) on 16 vCPUs (Intel Xeon).", "BoltzTraP2, band interpolation and Boltzmann transport, 3 runs (36 atoms, 40 bands): from 33 s (280 irreducible k-points) to 45 s (504 irreducible k-points) on 4 vCPUs (AMD EPYC), summing to 2.0 min.", "BoltzTraP2, band interpolation and search for valleys (36 atoms, 40 bands, 113 irreducible k-points): 2 s on 4 vCPUs (AMD EPYC).", "Together these used 3.3 vCPU-hours."]}}